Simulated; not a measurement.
{"formula": "MgPt2Ag", "space_group": "I4/mmm", "property": "plasma frequency and Fermi velocity", "method": {"name": "r²SCAN", "program": "The DFT code and BoltzTraP2 26.3.1", "known_error": "In our tests on 28 metals, its plasma frequencies missed the measured ones by 13% in the median and were mostly too high, most of all in the magnets Fe and FeSn, at 1.7 and 2.6 times the measured."}, "notes": ["BoltzTraP2 interpolated the bands from 301 irreducible k-points. The sums over the Fermi surface are at 300 K, without spin–orbit coupling. The plasma frequency is Drude's, unscreened. All electrons are taken to have one mean free path λ, which isn't calculated. Correlations that make electrons heavier are left out."], "structure": {"cell": {"a": 4.012, "c": 7.88}, "sites": [["Mg", "2a", 0, 0, 0], ["Pt", "4d", 0, 0.5, 0.25], ["Ag", "2b", 0, 0, 0.5]], "relaxed_in": "r²SCAN", "starting_structure": "a calculated one from the Alexandria database"}, "values": {"plasma_frequency_eV": 6.69, "rms_fermi_velocity_1e5_m_per_s": 9.06, "resistivity_times_mean_free_path_1e-16_ohm_m2": 10.2, "lowest_plasma_frequency_eV": 5.83, "highest_plasma_frequency_eV": 7.08, "resistivity_times_mean_free_path_along_best_axis_1e-16_ohm_m2": 9.3, "resistivity_times_mean_free_path_along_worst_axis_1e-16_ohm_m2": 12.7}, "ground_state": {"method": "r²SCAN", "program": "dft", "energy_above_hull_meV_per_atom": 74, "magnetic_order": "none"}, "notes_on_the_results": {"notes": ["The plasma frequency is 7.08 eV in the ab plane and 5.83 along c, with a root mean square of 6.69. On their own k-mesh, these sums have 0.33 states per eV and atom at the Fermi level.", "The resistivity times λ is 9.30 × 10⁻¹⁶ Ω m² in the ab plane and 12.7 along c, with a harmonic mean of 10.2."]}, "run_times": {"this_property": ["r²SCAN single point with band energies, 3 runs (4 atoms, 800 k-points): from 11 s (bands at 114 k-points) to 21 s (bands at 320 k-points) on 4 vCPUs (Intel Xeon), summing to 49 s.", "BoltzTraP2, band interpolation and Boltzmann transport, 2 runs (4 atoms, 4 bands): 10 s (301 irreducible k-points) and 11 s (114 irreducible k-points) on 4 vCPUs (AMD EPYC).", "Together these used 4.7 vCPU-minutes."]}}